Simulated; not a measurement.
{"material": "amorphous Y₉₀Hf₁₀ oxide", "family": "amorphous high-κ oxides", "design": {"base": "Y", "second": "Hf", "second_percent": 10, "third": null, "third_percent": 0, "fourth": null, "fourth_percent": 0, "nitrogen": 0}, "nominal_atomic_percent": {"Hf": 3.92, "O": 60.78, "Y": 35.29}, "method": "One cell of this glass, which learned potentials quenched from the melt and DFT then relaxed. One cell's values scatter about the glass's. Springs kept the hot anions from pairing. So fast a quench leaves more disorder than a real glass has, and the composition may really crystallise or unmix. VASP then calculated the cells in r²SCAN+rVV10 at one k-point, without spin. A cell counts as relaxed if no force is over 0.15 eV/Å. A learned potential proposes how the ions follow a strain or a field, and directions in which it slides are pinned. That can leave one cell's modulus a fifth too high. The moduli are Voigt's averages, an upper bound. Neighbours are counted within 1.32 times the cation's usual distance to its three nearest anions, and their means are over the cations. The mean bond length averages each kind of bond's median. The formation energy is from the elements' crystals and molecules, whose runs had their own cutoff and k-meshes, with no correction. The electrons' responses are plain r²SCAN's. The spectrum is of independent electrons on a finer mesh, with the empty bands raised by HSE06's shift. Tauc's line is fitted where α is 30,000 to 200,000 per cm, and no gap is given where it ends well below the cells' lowest transitions. The index is at 633 nm, from ε∞ in a finite field, with that spectrum's dispersion.", "check_against_measurements": {"summary": "Against measurements on dense films and bulk glasses of oxides and oxynitrides, this method's mean error, and its root-mean-square error in a change, were: density 1% low and 5% (45 cases); Young's modulus 18% low and 21% (29 cases); index 1% high and 3% (34 cases); dielectric constant κ 3% low and 37% (76 cases); Tauc gap 13% low and 23% (31 cases, and 1 with no value). Over amorphous materials of all sorts, they were 1% high and 2% for 50 bond lengths, and 1% high and 13% for 53 coordination numbers. No formation energy or thermal conductivity was compared.", "properties": {"density": {"bar": "met", "least_change_taken_as_resolved": "12%"}, "Young's modulus": {"bar": "missed, with an error in a change of 21% (23% among films), against a bar of 11% and 64% for predicting no change", "least_change_taken_as_resolved": "26%"}, "refractive index": {"bar": "missed, with an error in a change of 4.1% among films, against a bar of 3.5% and 19% for predicting no change", "least_change_taken_as_resolved": "7%"}, "dielectric constant κ": {"bar": "missed, with an error in a change of 37% (45% among films), against a bar of 15% and 90% for predicting no change", "least_change_taken_as_resolved": "57%"}, "Tauc gap": {"bar": "missed, with an error in a change of 23%, against a bar of 9% and 39% for predicting no change", "least_change_taken_as_resolved": "26%"}, "mean bond length": {"bar": "missed, with an error in a change of 2.7% among films, against a bar of 2% and 22% for predicting no change", "least_change_taken_as_resolved": "4%"}, "mean coordination number": {"bar": "missed, with an error in a change of 13% (15% among films), against a bar of 10% and 69% for predicting no change", "least_change_taken_as_resolved": "17%"}}}, "atoms_in_the_cell": {"Hf": 4, "O": 62, "Y": 36}, "density_g_per_cm3": 5.654, "youngs_modulus_gpa": 135.888, "mean_coordination": 6.325, "mean_bond_length_angstrom": 2.269, "formation_energy_ev_per_atom": -3.827, "static_dielectric_constant": 19.219, "refractive_index": 2.01, "tauc_gap_ev": 5.391, "bulk_modulus_gpa": 123.037, "shear_modulus_gpa": 51.632, "electronic_dielectric_constant": 3.925, "hse06_gap_between_levels_at_gamma_ev": 5.128, "failures": [], "structure_from_the_learned_potential": {"cubic_cell_side_angstrom": 11.288, "positions_angstrom": {"Hf": [[11.17, 1.74, 2.624], [9.568, 0.551, 8.037], [0.216, 11.234, 10.989], [6.413, 7.971, 2.234]], "O": [[2.038, 10.33, 4.757], [1.093, 6.816, 7.404], [5.534, 10.709, 5.433], [4.163, 5.821, 9.502], [1.335, 0.45, 1.531], [5.058, 9.754, 2.511], [10.064, 0.856, 1.008], [8.254, 5.275, 5.095], [7.691, 8.092, 5.83], [7.44, 10.635, 0.349], [5.848, 3.06, 7.778], [8.183, 8.695, 3.042], [8.983, 2.367, 7.139], [4.262, 8.732, 9.657], [2.138, 9.345, 7.64], [4.825, 7.391, 0.963], [7.282, 2.419, 10.327], [6.688, 2.186, 4.673], [10.423, 10.349, 9.47], [4.036, 3.079, 10.515], [4.257, 11.25, 10.969], [4.876, 8.183, 6.698], [6.824, 5.172, 10.515], [3.01, 1.659, 7.461], [5.238, 11.273, 8.21], [7.788, 11.268, 3.603], [1.672, 5.94, 1.399], [1.568, 9.666, 10.6], [1.48, 6.897, 10.104], [4.125, 4.645, 1.546], [9.891, 2.904, 3.899], [5.282, 4.669, 4.302], [0.876, 3.492, 6.502], [7.449, 7.794, 0.326], [11.179, 3.253, 1.308], [10.049, 7.437, 9.883], [10.69, 9.584, 0.991], [2.555, 7.458, 4.846], [10.821, 8.593, 4.086], [1.662, 4.113, 9.371], [7.868, 3.707, 1.49], [9.605, 4.551, 10.337], [9.628, 5.176, 7.707], [0.075, 0.666, 7.042], [3.785, 5.453, 6.826], [10.484, 0.111, 3.725], [6.831, 5.864, 7.768], [5.248, 7.444, 3.846], [11.055, 5.673, 4.691], [2.193, 8.509, 1.951], [10.447, 1.624, 9.633], [1.497, 2.347, 3.591], [7.418, 6.185, 2.543], [10.277, 8.723, 6.943], [7.336, 8.33, 8.804], [10.28, 6.345, 1.853], [7.909, 10.962, 8.924], [4.882, 1.956, 1.896], [1.777, 0.953, 10.069], [2.378, 4.894, 3.779], [3.892, 1.528, 4.715], [8.45, 11.056, 6.427]], "Y": [[0.863, 9.954, 2.915], [6.527, 9.731, 7.248], [3.124, 1.542, 0.494], [8.853, 10.525, 1.928], [8.678, 7.13, 7.517], [0.429, 4.81, 2.729], [10.076, 4.099, 5.897], [3.988, 3.874, 8.375], [8.519, 5.839, 0.535], [3.214, 10.778, 8.939], [3.411, 6.552, 2.765], [9.269, 6.819, 3.756], [8.589, 9.253, 10.273], [0.396, 8.659, 8.863], [8.648, 1.392, 4.97], [5.911, 7.089, 10.019], [11.218, 5.494, 9.17], [4.121, 9.123, 4.794], [9.055, 9.57, 5.028], [9.307, 2.679, 0.035], [0.928, 8.549, 5.823], [0.991, 2.252, 8.434], [6.333, 0.509, 10.139], [5.203, 1.446, 6.462], [5.855, 3.638, 0.444], [1.846, 5.408, 5.794], [7.236, 4.127, 3.594], [2.807, 5.137, 11.024], [3.827, 3.327, 3.438], [3.721, 9.24, 0.52], [3.29, 7.363, 8.102], [0.508, 7.634, 0.639], [5.792, 6.243, 5.838], [7.69, 4.02, 8.603], [1.818, 1.184, 5.497], [5.689, 0.44, 3.388]]}}, "structure_relaxed_by_dft": {"cubic_cell_side_angstrom": 11.295, "positions_angstrom": {"Hf": [[11.181, 1.743, 2.62], [9.576, 0.533, 8.049], [0.219, 11.245, 11.001], [6.407, 7.976, 2.233]], "O": [[2.04, 10.332, 4.756], [1.08, 6.825, 7.412], [5.533, 10.709, 5.435], [4.168, 5.83, 9.5], [1.339, 0.441, 1.524], [5.091, 9.754, 2.503], [10.072, 0.865, 1.018], [8.258, 5.282, 5.104], [7.688, 8.087, 5.821], [7.457, 10.663, 0.352], [5.855, 3.051, 7.798], [8.173, 8.7, 3.038], [9.013, 2.369, 7.155], [4.269, 8.742, 9.659], [2.138, 9.358, 7.645], [4.82, 7.388, 0.956], [7.284, 2.427, 10.342], [6.706, 2.178, 4.685], [10.432, 10.356, 9.479], [4.045, 3.085, 10.515], [4.25, 11.263, 10.977], [4.879, 8.186, 6.701], [6.818, 5.18, 10.528], [3.01, 1.658, 7.471], [5.243, 11.277, 8.213], [7.806, 11.265, 3.627], [1.664, 5.945, 1.392], [1.568, 9.68, 10.603], [1.508, 6.913, 10.103], [4.105, 4.631, 1.541], [9.903, 2.913, 3.888], [5.293, 4.656, 4.304], [0.869, 3.484, 6.489], [7.45, 7.811, 0.332], [11.219, 3.251, 1.289], [10.084, 7.443, 9.945], [10.7, 9.599, 0.992], [2.547, 7.46, 4.857], [10.814, 8.609, 4.087], [1.668, 4.122, 9.359], [7.886, 3.716, 1.485], [9.596, 4.552, 10.331], [9.648, 5.187, 7.713], [0.077, 0.651, 7.045], [3.779, 5.457, 6.827], [10.501, 0.119, 3.726], [6.834, 5.864, 7.774], [5.242, 7.44, 3.846], [11.06, 5.688, 4.696], [2.198, 8.513, 1.955], [10.455, 1.614, 9.644], [1.512, 2.343, 3.581], [7.415, 6.185, 2.544], [10.271, 8.733, 6.963], [7.352, 8.331, 8.809], [10.279, 6.345, 1.856], [7.916, 10.971, 8.938], [4.897, 1.957, 1.894], [1.775, 0.965, 10.078], [2.376, 4.895, 3.786], [3.902, 1.529, 4.72], [8.44, 11.063, 6.441]], "Y": [[0.868, 9.96, 2.917], [6.519, 9.725, 7.254], [3.123, 1.558, 0.493], [8.864, 10.534, 1.938], [8.672, 7.127, 7.503], [0.428, 4.806, 2.733], [10.077, 4.107, 5.902], [3.988, 3.878, 8.38], [8.519, 5.844, 0.536], [3.214, 10.798, 8.942], [3.408, 6.551, 2.762], [9.267, 6.829, 3.756], [8.601, 9.257, 10.287], [0.404, 8.673, 8.869], [8.673, 1.392, 4.984], [5.911, 7.102, 10.029], [11.228, 5.505, 9.182], [4.119, 9.119, 4.796], [9.04, 9.583, 5.026], [9.312, 2.678, 0.031], [0.916, 8.562, 5.827], [0.981, 2.253, 8.433], [6.334, 0.514, 10.143], [5.215, 1.445, 6.47], [5.862, 3.638, 0.446], [1.835, 5.419, 5.801], [7.252, 4.125, 3.595], [2.813, 5.149, 11.025], [3.825, 3.327, 3.438], [3.717, 9.248, 0.512], [3.289, 7.364, 8.105], [0.496, 7.635, 0.632], [5.792, 6.239, 5.839], [7.7, 4.019, 8.615], [1.819, 1.184, 5.5], [5.701, 0.441, 3.4]]}}, "run_times": ["melt and quench on the learned potential PET-MAD-S 1.6 (with VASP's single points, to correct its pressure), 6 runs (102 atoms): 4,256 to 16,607 s each on 4 vCPUs (AMD EPYC, Intel Xeon).", "r²SCAN+rVV10 relaxation in VASP, 6 runs (102 atoms): 370 to 837 s each on 16 vCPUs (AMD EPYC, Intel Xeon).", "r²SCAN response to a field in VASP, 4 runs (102 atoms): 1,339 to 5,461 s each on 16 vCPUs (AMD EPYC, Intel Xeon).", "r²SCAN+rVV10 force constants in VASP, 4 runs (102 atoms): 594 to 1,778 s each on 16 vCPUs (AMD EPYC, Intel Xeon).", "r²SCAN+rVV10 elastic constants in VASP, 6 runs (102 atoms): 1,023 to 2,069 s each on 16 vCPUs (AMD EPYC, Intel Xeon).", "HSE06 levels in VASP, 4 runs (102 atoms): 401 to 761 s each on 16 vCPUs (AMD EPYC).", "r²SCAN optical spectrum in VASP, 4 runs (102 atoms): 797 to 1,110 s each on 16 vCPUs (AMD EPYC, Intel Xeon)."]}